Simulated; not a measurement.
{"formula": "RbGe3As3", "space_group": "Pnma", "property": "Bader charges", "method": {"name": "r²SCAN+rVV10, with Bader's analysis of the density", "program": "our DFT code", "known_error": "In our tests on over 100 crystals, our DFT code's and VASP's mean charges of an element differed by 0.01 e in the median, and by about 0.3 e at most, in perchlorates, where our DFT code's match a calculation with all the electrons."}, "notes": ["Sites are numbered by element in the order of the structure's list, and are given only where an element's atoms differ by 0.05 e or more.", "A Bader charge is not an oxidation state: in a salt it's usually smaller, and in an alloy it also counts how the atoms share the space.", "Our own script averages the atoms' charges, and gives any maximum of the density on a bond between two like atoms of a non-metal or metalloid to those atoms."], "caution": "The crystal's structure or ground state is in some doubt; see the notes after the results.", "values": {"mean_charges_e": {"Rb": 0.78, "Ge": 0.31, "As": -0.56}, "charges_of_unlike_sites_e": {"Ge1": 0.16, "Ge2": 0.46, "Ge3": 0.3, "As1": -0.61, "As2": -0.64, "As3": -0.44}, "mean_basin_volumes_Å3": {"Rb": 28.8, "Ge": 21.1, "As": 30.2}}, "structure": {"cell": {"a": 9.999, "b": 3.823, "c": 19.118}, "sites": [["Rb", "4c", 0.2265, 0.25, 0.0424], ["Ge", "4c", 0.0181, 0.25, 0.6336], ["Ge", "4c", 0.311, 0.25, 0.342], ["Ge", "4c", 0.4117, 0.25, 0.7446], ["As", "4c", 0.0409, 0.25, 0.8663], ["As", "4c", 0.1156, 0.25, 0.4164], ["As", "4c", 0.2406, 0.25, 0.2209]], "relaxed_in": "r²SCAN+rVV10", "starting_structure": "a calculated one from the Materials Project"}, "ground_state": {"method": "r²SCAN+rVV10", "program": "our DFT code", "energy_above_hull_meV_per_atom": 0, "magnetic_order": "none"}, "notes_on_the_results": {"notes": ["The remaining notes are on the crystal's structure and ground state.", "At its size, the gap in r²SCAN+rVV10 is typically 20 to 40% too narrow, by our tests, and can be under half the real one."]}, "run_times": {"this_property": ["Our DFT code, r²SCAN+rVV10 single point with Bader charges (28 atoms, 72 k-points): 36 s on 16 vCPUs (AMD EPYC)."]}}